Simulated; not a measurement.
{"formula": "Sc3Fe", "space_group": "Cmcm", "property": "magnetic ground state among collinear orders", "method": {"name": "r²SCAN", "program": "dft", "known_error": "On metals of V to Ni other than oxides and halides in our tests, it told rightly whether a magnet has a net moment or is an antiferromagnet in 82 of 96, made strong magnets' net moments 14% too large on average, and gave moments to 13 of 22 that have no magnetic order. Its competing phases and elements may have used any of our builds. Put on one zero, their energies agreed within 0.13 meV per atom in nine of ten, but about one magnetic run in fifty ended in another state."}, "notes": ["The moments are spins alone, and a site's is that within a sphere whose radius is about 0.4 of its atom's shortest bond.", "A label such as Sc1 counts that element's sites, in the structure's order.", "r²SCAN puts the magnetic metals Cr, Fe and Co too low in energy beside many of their compounds, so one that has been made can seem unstable, most of all where that element is among its competing phases.", "Plain r²SCAN's moments in the antiferromagnetic metals that we tested were about right where the measured ones are large, but 1 to 2 μB too high where those are about 2 μB or less. Plain r²SCAN also gives moments, small or large, to many metals that have no magnetic order."], "caution": "Some of these results are doubtful; see the notes after them.", "values": {"magnetic_order": "antiferromagnetic", "kind_of_order_is_decided_in_this_method": true, "net_moment_μB_per_formula_unit": 0.0, "site_moments_μB": {"Sc1": [0.42, -0.42], "Sc2": [0.12, -0.12], "Fe": [2.04, -2.04]}, "list_of_orders": [{"order": "the ground state's order (spins opposed in none of the Fe–Fe pairs at 3.53 Å, all at 4.68 Å and none at 5.76 Å)", "energy_meV_per_magnetic_atom": -17.8}, {"order": "spins opposed in none of the Fe–Fe pairs at 3.53 Å, half at 4.68 Å and none at 5.76 Å", "energy_meV_per_magnetic_atom": -12.5}, {"order": "parallel spins on Fe", "energy_meV_per_magnetic_atom": 0}, {"order": "spins opposed in none of the Fe–Fe pairs at 3.53 Å, all at 4.68 Å and all at 5.76 Å", "energy_meV_per_magnetic_atom": 0.3}, {"order": "spins opposed in all of the Fe–Fe pairs at 3.53 Å, half at 4.68 Å and half at 5.76 Å", "energy_meV_per_magnetic_atom": 160}]}, "structure": {"cell": {"a": 3.487, "b": 11.304, "c": 8.444}, "sites": [["Sc", "4c", 0, 0.0673, 0.25], ["Sc", "8f", 0, 0.3581, 0.0613], ["Fe", "4c", 0, 0.7416, 0.25]], "relaxed_in": "r²SCAN", "starting_structure": "a calculated one from the Alexandria database"}, "ground_state": {"method": "r²SCAN", "program": "dft", "energy_above_hull_meV_per_atom": 80}, "notes_on_the_results": {"notes": ["By their coarse meshes of k-points, the list's energies can be several meV off.", "Spins are parallel out to 3.49 Å, and opposed in all of the Fe–Fe pairs at 4.57 Å and in none at 5.91 Å. The spins form alternating (001) layers, 4.2 Å apart.", "This is the lowest state found from 18 collinear starts. The list's distances and energies, per Fe, are from rougher runs with fewer k-points, on the structure relaxed from parallel spins. With the two compared states relaxed and with the full k-points, this state lies 55 meV per Fe below the state whose large Fe spins are parallel. The list leaves out further states, from +18.7 up.", "This order ends lower than in the list, after a relaxation that strains the crystal by up to 3.0%."]}}